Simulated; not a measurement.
{"formula": "HgGaSeBr", "space_group": "P3m1", "property": "one free layer's structure and bands, and the energy to peel it off the crystal", "method": {"name": "r²SCAN+rVV10", "program": "dft", "known_error": "In our tests its exfoliation energies lay within the wide scatter of measurements for three crystals and 35% under the one measurement for a fourth, the gaps of 11 monolayers were on average a fifth narrower than tunnelling spectra give on a substrate (which itself narrows them), and the ionisation energies of three dichalcogenides were within 0.15 eV of the usual values on a substrate, so that with the narrow gaps their affinities came out 0.4 to 0.6 eV too large, while wide-gap BN's ionisation energy was 1.5 eV too small."}, "notes": ["A layer's two faces differ, and the crystal's layers all point one way, so the free layer's energy includes that of the field across it, which the crystal lacks.", "The layer is polar, so its ionisation energies and affinities are for its lower face and then its upper one, by the heights in its structure.", "The layer's values leave out spin–orbit coupling, which can narrow a gap by several tenths of an eV, and move its edges, where they have Hg states.", "The layer was relaxed with about 14 Å of vacuum between its images, keeping its symmetry, and wasn't tested for distortions or unstable vibrations. Its cell is converged to about 0.3% by its stress, with any steps made between relaxations in fixed cells.", "The space group and the ground state are the bulk crystal's, as are the sizes of the errors in the later notes, though their warnings about the method hold for the layer too.", "The remaining notes are on the crystal's structure and ground state.", "The gap in r²SCAN+rVV10 is typically 20 to 30% too narrow, by our tests."], "caution": "Some of these results are doubtful; see the notes after them.", "structure": {"free_layer": {"layer_group_in_its_standard_setting": "p3m1", "cell": {"a": 3.772, "b": 3.772, "gamma": 120.0}, "columns": ["element", "x", "y", "height_Å"], "atoms": [["Hg", 0.6667, 0.3333, -3.17], ["Ga", 0.0, 0.0, 2.051], ["Se", 0.3333, 0.6667, 3.17], ["Br", 0.0, 0.0, -0.207]], "relaxed_in": "r²SCAN+rVV10"}, "bulk_crystal": {"cell": {"a": 3.778, "c": 9.298}, "sites": [["Hg", "1a", 0, 0, 0], ["Ga", "1b", "1/3", "2/3", 0.4458], ["Se", "1c", "2/3", "1/3", 0.3266], ["Br", "1b", "1/3", "2/3", 0.6902]], "relaxed_in": "r²SCAN+rVV10", "starting_structure": "a calculated one from the Alexandria database"}}, "values": {"exfoliation_energy_meV_per_Å2": 20.9, "exfoliation_energy_meV_per_atom": 65, "layer_band_gap_eV": 1.04, "layer_gap_is_direct": false, "layer_least_direct_gap_eV": 1.74, "layer_valence_top_at": "K", "layer_conduction_bottom_at": "Γ", "layer_ionisation_energy_eV": [5.79, 4.55], "layer_electron_affinity_eV": [4.75, 3.51], "layer_step_in_vacuum_level_eV": 1.25, "layer_magnetic_order": "none", "layer_thickness_between_outermost_nuclei_Å": 6.34, "layer_strain_when_freed_percent": -0.2, "layer_spacing_in_the_crystal_Å": 9.3, "shortest_contact_between_layers_Å": 3.74}, "ground_state": {"method": "r²SCAN+rVV10", "program": "dft", "energy_above_hull_meV_per_atom": 69, "magnetic_order": "none"}, "notes_on_the_results": {"notes": ["Where the edges lie is less sure than the gap, since other valleys may come close.", "The layer's gap in HSE06 isn't given, since that is set up only for a layer with a gap of its own whose two faces' vacuum levels differ by under 0.5 eV.", "In the DFT code's r²SCAN+rVV10, with no dipole correction, the layer's gap is 1.14 eV with spin–orbit coupling and 1.14 eV without. Without the dipole correction, the field of the layer's images can move both these results, so neither can be set against the 1.04 eV that it has with that correction.", "The gap with spin–orbit coupling isn't given as a value, since its run lacks a dipole correction.", "The free layer's field may be why its gap is narrower than the crystal's. Its two edges would then lie towards opposite faces, and light might be only weakly absorbed between them. Neither was calculated.", "The shortest contact between the crystal's layers is Hg–Se, which may be partly a chemical bond, unlike those in the van der Waals crystals of our tests.", "The remaining notes are on the crystal's structure and ground state.", "The crystal's relaxation moved far from the starting structure.", "The crystal's relaxation began in space group Cm with 4 atoms in the primitive cell, and ended within 0.03 Å of the higher symmetry of space group P3m1."]}, "run_times": {"this_property": ["r²SCAN+rVV10 single point, 7 runs (4 atoms): from 5 s (36 k-points, cell with vacuum) to 18 s (108 k-points) on 4 vCPUs (Intel Xeon), summing to 63 s.", "r²SCAN+rVV10 relaxation in a fixed cell, 3 runs (4 atoms, 36 k-points, cell with vacuum): from 9 s (5 steps) to 12 s (4 steps) on 4 vCPUs (Intel Xeon), summing to 33 s.", "r²SCAN+rVV10 single point with band energies, 4 runs (4 atoms, 36 k-points, cell with vacuum): from 11 s (bands at 43 k-points) to 22 s (bands at 50 k-points) on 4 vCPUs (Intel Xeon), summing to 70 s.", "r²SCAN+rVV10+SOC single point with band energies (4 atoms, 27 k-points, bands at 11 k-points, cell with vacuum): 17 s on 4 vCPUs (Intel Xeon).", "Together these used 12 vCPU-minutes."]}}